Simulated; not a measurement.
{"formula": "La3Sb2Te", "space_group": "P-3m1", "property": "relaxed structure and formation energy", "method": {"name": "r²SCAN+rVV10", "program": "dft"}, "notes": ["A learned potential took the relaxation's first steps, and DFT finished it. No distortion of lower symmetry was looked for, except any that an order of spins or orbitals brings, so the crystal may be unstable against one.", "The values with spin–orbit coupling rest on a further run, with no atom moved. All the others leave it out.", "The hull is built from a list of measured and predicted phases of these elements, in the same method. Most of those were relaxed by a learned potential and then loosely by DFT, which in a few left the potential's cell as it was.", "The states at the Fermi level are averaged over about 0.1 eV.", "A label such as La1 counts that element's sites, in the structure's order.", "The formation energy is relative to double hcp La, rhombohedral Sb and trigonal Te."], "structure": {"cell": {"a": 4.602, "c": 11.283}, "sites": [["La", "1a", 0, 0, 0], ["La", "2d", "1/3", "2/3", 0.3262], ["Sb", "2d", "1/3", "2/3", 0.8325], ["Te", "1b", 0, 0, 0.5]], "relaxed_in": "r²SCAN+rVV10", "before_relaxation": {"source": "a calculated one from the Open Quantum Materials Database", "space_group": "P-3m1", "cell": {"a": 4.616, "c": 11.283}, "sites": [["La", "1a", 0, 0, 0], ["La", "2d", "1/3", "2/3", 0.3259], ["Sb", "2d", "1/3", "2/3", 0.8335], ["Te", "1b", 0, 0, 0.5]]}}, "values": {"formation_energy_eV_per_atom": -1.665, "energy_above_hull_meV_per_atom": 7, "cohesive_energy_eV_per_atom": 5.13, "band_gap_eV": 0.0, "states_at_fermi_level_per_eV_per_atom": 0.34, "unenhanced_sommerfeld_coefficient_mJ_per_K2_per_mol_of_atoms": 0.8, "density_g_per_cm3": 6.32, "volume_Å3_per_atom": 34.49, "magnetic_order": "none", "formation_energy_with_spin_orbit_eV_per_atom": -1.666, "band_gap_with_spin_orbit_eV": 0.0, "states_at_fermi_level_with_spin_orbit_per_eV_per_atom": 0.34, "dimensions_of_bonding": 3, "is_polar": false, "nearest_neighbours_Å": {"La–Sb": 3.2, "La–Te": 3.3}, "neighbours": {"La1": "6 Sb at 3.26 Å [octahedron]", "La2": "3 Sb at 3.20 Å and 3 Te at 3.30 Å", "Sb": "6 La (3 at 3.20 and 3 at 3.26 Å) [octahedron]", "Te": "6 La at 3.30 Å [TeLa₆ octahedron]"}, "lowest_mixture_of_other_formulas": [{"formula": "La4Sb3Te", "space_group": "I4/mmm", "share_of_atoms": 0.667, "formation_energy_eV_per_atom": -1.64, "structure_is_from": "Alexandria"}, {"formula": "La2SbTe", "space_group": "R-3m", "share_of_atoms": 0.333, "formation_energy_eV_per_atom": -1.725, "structure_is_by_analogy": true}], "energy_above_that_mixture_meV_per_atom": 4}, "notes_on_the_results": {"notes": ["Through its 3 Te, La2 shares edges with 3 La, and corners with 9 La (La–Te–La 88 to 180°). That count leaves out Sb.", "The crystal lies 7 meV per atom above another structure of this formula, one from Alexandria in space group Immm. That structure has a formation energy of −1.672 eV per atom and 34.5 Å³ per atom, and is listed with 6 atoms in its primitive cell. On its own mesh of k-points, that structure's gap is zero in r²SCAN+rVV10.", "No lower state came from starting with parallel spins."], "on_the_method": {"known_error": "On compounds with a large volume per atom in our tests, it missed measured formation enthalpies by 0.06 eV per atom and volumes by 1.7% on average. Its competing phases and elements may have used any of our builds. Put on one zero, their energies agreed within 0.13 meV per atom in nine of ten, but about one magnetic run in fifty ended in another state."}}, "run_times": {"relaxation_and_ground_state": ["The learned potential PET-MAD, first guess at the structure, which DFT may not use (6 atoms): 11 s on 4 vCPUs (AMD EPYC).", "r²SCAN+rVV10 single point, 5 runs (6 atoms): from 7 s (243 k-points, light settings) to 23 s (605 k-points) on 4 vCPUs, summing to 65 s.", "r²SCAN+rVV10 relaxation (6 atoms, 243 k-points, 4 steps): 7 s on 16 vCPUs (Intel Xeon).", "r²SCAN+rVV10 single point with band energies (6 atoms, 243 k-points, bands at 139 k-points): 7 s on 16 vCPUs (Intel Xeon).", "r²SCAN+rVV10 single point with density of states (6 atoms, 144 k-points, 1,152-point k-mesh for the density of states): 9 s on 16 vCPUs (AMD EPYC).", "r²SCAN+rVV10+SOC single point with density of states (6 atoms, 144 k-points, 1,152-point k-mesh for the density of states): 19 s on 16 vCPUs (AMD EPYC).", "Together these used 16 vCPU-minutes."]}}